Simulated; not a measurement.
{"formula": "TlYGeSe3", "space_group": "P2_1/m", "property": "orbital make-up of the electronic states", "method": {"name": "r²SCAN+rVV10, with Löwdin's projections of the states", "program": "our DFT code", "known_error": "In our tests on 61 crystals, our DFT code and VASP agreed within 0.05 eV on a centre and 1 point on a share nine times in ten, but another choice of orbitals often changes a share by 10 to 60% of itself, and typically moves a centre by 0.1 eV, or by 0.3 for an early metal's d and 0.7 for a metal's p."}, "notes": ["Our DFT code projects the states on free atoms' orbitals, made orthogonal by Löwdin's method, and our own script averages over energy, so counts and shares are approximate.", "A shell's centre is the mean energy of the middle 80% of its filled states, over all its element's atoms, and its marks are the means around their 10% and 90% points. Its count includes its share of the bonds, so a formally empty shell has one too.", "Energies are from the valence-band top, and states are counted down to −17 eV. A shell may have gaps between its marks, so its centre is a mean and needn't be a level. Weight in a distant band can pull a mark far out, and the centre too.", "The shares of the highest filled and the lowest empty state are means over any states that are degenerate with them. Those within 0.3 eV can differ, since a flatter band nearby can outweigh that state.", "The rest of the states lies in shells that aren't named, such as most elements' outer s, or in no orbital, as between the atoms. Most metals' empty p shells aren't projected on, so their neighbours' counts and shares take in part of that weight.", "The d shell of Y is wide enough to take in part of the neighbours' states, so its weight in the filled states can be too high.", "These states are calculated without spin–orbit coupling, which would split Se 4p and Tl 6p.", "The remaining notes are on the crystal's structure and ground state.", "Without spin–orbit coupling, a narrow gap in r²SCAN+rVV10 of a compound of Sb, Te, Hg or Tl can be too wide as well as too narrow."], "values": {"filled_shells": {"Tl 6s": {"electrons_per_atom": 1.9, "centre_eV": -4.75, "lower_mark_eV": -6.2, "upper_mark_eV": -1.4}, "Tl 6p": {"electrons_per_atom": 0.9, "centre_eV": null, "lower_mark_eV": null, "upper_mark_eV": -1.6}, "Y 4d": {"electrons_per_atom": 1.8, "centre_eV": null, "lower_mark_eV": null, "upper_mark_eV": -1.5}, "Ge 4s": {"electrons_per_atom": 1.7, "centre_eV": -7.4, "lower_mark_eV": -12.0, "upper_mark_eV": -1.2}, "Ge 4p": {"electrons_per_atom": 2.1, "centre_eV": null, "lower_mark_eV": null, "upper_mark_eV": -1.4}, "Se 4p": {"electrons_per_atom": 4.5, "centre_eV": -2.49, "lower_mark_eV": -4.7, "upper_mark_eV": -1.1}}, "shares_within_0.3_eV_of_the_valence_band_top_percent": {"Se 4p": 61, "Ge 4s": 19, "Ge 4p": 7, "Tl 6s": 5, "Y 4d": 4, "Tl 6p": 2, "the rest": 3}, "shares_within_0.3_eV_of_the_conduction_band_bottom_percent": {"Ge 4p": 50, "Se 4p": 19, "Ge 4s": 13, "Tl 6p": 3, "Y 4d": 3, "Tl 6s": 1, "the rest": 11}, "shares_of_the_highest_filled_state_percent": {"Se 4p": 61, "Ge 4s": 21, "Tl 6s": 7, "Ge 4p": 5, "Y 4d": 3, "Tl 6p": 1, "the rest": 3}, "shares_of_the_lowest_empty_state_percent": {"Ge 4p": 51, "Se 4p": 15, "Ge 4s": 13, "Tl 6p": 4, "Y 4d": 3, "Tl 6s": 1, "the rest": 12}}, "structure": {"cell": {"a": 8.341, "b": 3.988, "c": 10.811, "beta": 106.44}, "sites": [["Tl", "2e", 0.2429, 0.25, 0.2835], ["Y", "2e", 0.6429, 0.25, 0.1567], ["Ge", "2e", 0.1313, 0.25, 0.5571], ["Se", "2e", 0.1015, 0.25, 0.7784], ["Se", "2e", 0.6114, 0.25, 0.8895], ["Se", "2e", 0.6599, 0.25, 0.4255]], "relaxed_in": "r²SCAN+rVV10", "starting_structure": "a calculated one from the Open Quantum Materials Database"}, "ground_state": {"method": "r²SCAN+rVV10", "program": "our DFT code", "energy_above_hull_meV_per_atom": 36, "magnetic_order": "none"}, "notes_on_the_results": {"notes": ["Part of Tl 6p lies far down, among the s bands, which pull its lower mark down to −12.9 eV, and can pull its centre too, which comes out at −4.71 eV, so neither is given as a value.", "Part of Y 4d lies far down, among the s bands, which pull its lower mark down to −11.8 eV, and can pull its centre too, which comes out at −3.47 eV, so neither is given as a value.", "Part of Ge 4p lies far down, among the s bands, which pull its lower mark down to −11.8 eV, and can pull its centre too, which comes out at −4.20 eV, so neither is given as a value."]}, "run_times": {"this_property": ["Our DFT code, r²SCAN+rVV10 single point with density of states (12 atoms, 63 k-points, 588-point k-mesh for the density of states): 42 s on 16 vCPUs (Intel Xeon)."]}}